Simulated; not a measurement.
{"formula": "Ca2MgMn2O8·2H2O", "space_group": "P-1", "property": "relaxed structure and formation energy", "method": {"name": "r²SCAN+U (U = 1.7 eV on Mn)", "program": "dft", "known_error": "On oxides and halides with a U in our tests, it missed measured formation enthalpies by 0.03 eV per atom and volumes by 1% on average. Its competing phases and elements may have used any of our builds. Put on one zero, their energies agreed within 0.13 meV per atom in nine of ten, but about one magnetic run in fifty ended in another state."}, "notes": ["A learned potential took the relaxation's first steps, and DFT finished it. No distortion of lower symmetry was looked for, except any that an order of spins or orbitals brings, so the crystal may be unstable against one.", "The hull is built from a list of measured and predicted phases of these elements, in the same method. Most of those were relaxed by a learned potential and then loosely by DFT, which in a few left the potential's cell as it was.", "The energies of the metals with a U, and of O₂, F₂ and Cl₂, each have a shift that is fitted to measured formation enthalpies.", "The formation energy leaves out zero-point energy, which matters with so much hydrogen.", "A label such as O1 counts that element's sites, in the structure's order.", "Our list of phases has no other structure of this formula, so none was compared.", "In our tests on oxides, the gap in r²SCAN with a U missed measured ones by 0.5 eV on average, and was about as often too wide as too narrow.", "r²SCAN+U can choose the wrong magnetic order, or give one to a crystal that really has none."], "caution": "Some of these results are doubtful; see the notes after them.", "values": {"formation_energy_eV_per_atom": -1.969, "energy_above_hull_meV_per_atom": 70, "band_gap_eV": 2.25, "gap_is_direct": false, "least_direct_gap_eV": 2.33, "density_g_per_cm3": 3.2, "volume_Å3_per_atom": 10.32, "magnetic_order": "antiferromagnetic", "kind_of_order_is_decided_in_this_method": true, "net_moment_μB_per_formula_unit": 0.0, "dimensions_of_bonding": 3, "is_polar": false, "nearest_neighbours_Å": {"O–H": 1.0, "Mn–O": 1.65, "Mg–O": 2.02, "Ca–O": 2.34}, "neighbours": {"Ca": "8 O at 2.34 to 2.61 Å", "Mg": "6 O (2 at 2.02, 2 at 2.11 and 2 at 2.12 Å) [MgO₆ octahedron, angles 85 to 95°]", "Mn": "4 O at 1.65 to 1.72 Å [MnO₄ tetrahedron, angles 100 to 115°]", "O1 and O5": "1 Mn at 1.71 to 1.72 Å, 1 Mg at 2.11 to 2.12 Å and 2 Ca at 2.44 to 2.61 Å", "O2": "2 H at 1.00 Å (106° apart), 1 Mg at 2.02 Å and 1 Ca at 2.43 Å", "O3": "2 H at 1.56 and 1.59 Å (bonded to other atoms), 1 Mn at 1.70 Å and 1 Ca at 2.34 Å", "O4": "1 Mn at 1.65 Å and 2 Ca at 2.44 and 2.52 Å", "H1 and H2": "1 O at 1.00 Å, facing 1 O at 1.56 to 1.59 Å (O–H···O 170 to 173°)"}, "shortest_distances_of_other_pairs_Å": {"Ca–Mn": 3.19, "Mg–Mn": 3.33, "Ca–Mg": 3.52, "Mn–Mn": 3.97}, "lowest_mixture_of_other_formulas": [{"formula": "Ca2Mn3O8", "space_group": "C2/m", "share_of_atoms": 0.342, "formation_energy_eV_per_atom": -2.432, "structure_is_from": "the Materials Project"}, {"formula": "Ca(OH)2", "space_group": "P-3m1", "share_of_atoms": 0.263, "formation_energy_eV_per_atom": -2.077, "structure_is_from": "the Materials Project"}, {"formula": "MgMnO2(OH)2", "space_group": "C2/c", "share_of_atoms": 0.21, "formation_energy_eV_per_atom": -1.928, "structure_is_from": "our own calculations"}, {"formula": "Mg(OH)2", "space_group": "P-3m1", "share_of_atoms": 0.132, "formation_energy_eV_per_atom": -1.93, "structure_is_from": "the Materials Project"}, {"formula": "O2", "share_of_atoms": 0.053}], "energy_above_that_mixture_meV_per_atom": 70}, "structure": {"cell": {"a": 5.559, "b": 5.811, "c": 6.965, "alpha": 108.03, "beta": 97.69, "gamma": 108.49}, "sites": [["Ca", "2i", 0.3466, 0.6946, 0.2245], ["Mg", "1a", 0, 0, 0], ["Mn", "2i", 0.329, 0.6665, 0.7534], ["O", "2i", 0.0813, 0.6604, 0.8756], ["O", "2i", 0.0753, 0.9526, 0.2747], ["O", "2i", 0.284, 0.3524, 0.6159], ["O", "2i", 0.3605, 0.8452, 0.6077], ["O", "2i", 0.3949, 0.2483, 0.0546], ["H", "2i", 0.0739, 0.1615, 0.689], ["H", "2i", 0.1569, 0.1202, 0.3995]], "relaxed_in": "r²SCAN+U (U = 1.7 eV on Mn)", "before_relaxation": {"source": "a calculated one from the Open Quantum Materials Database", "space_group": "P-1", "cell": {"a": 5.503, "b": 5.76, "c": 6.874, "alpha": 107.93, "beta": 97.77, "gamma": 108.3}, "sites": [["Ca", "2i", 0.3463, 0.6923, 0.2215], ["Mg", "1a", 0, 0, 0], ["Mn", "2i", 0.3266, 0.6692, 0.7497], ["O", "2i", 0.0733, 0.6575, 0.8738], ["O", "2i", 0.0733, 0.949, 0.2739], ["O", "2i", 0.2836, 0.3492, 0.6086], ["O", "2i", 0.3561, 0.852, 0.6012], ["O", "2i", 0.3944, 0.2475, 0.0518], ["H", "2i", 0.0776, 0.1677, 0.6866], ["H", "2i", 0.1562, 0.1223, 0.4012]]}}, "notes_on_the_results": {"notes": ["Through its 8 O, Ca shares edges with 3 Ca, 2 Mg and 2 Mn, and corners with 1 Mg and 3 Mn. Through its 6 O, Mg shares edges with 4 Ca, and corners with 2 Ca and 4 Mn. Through its 4 O, Mn shares edges with 2 Ca, and corners with 3 Ca and 2 Mg.", "The formation energy is relative to fcc Ca, hcp Mg, Mn's fitted energy, O₂'s fitted energy and H₂ molecules.", "Occupations of the d shells' natural orbitals, out of 1 for each spin, with U = 1.7 eV on Mn: Mn, majority 0.99 × 2, 0.50, 0.48, 0.47 and minority 0.39, 0.38 × 2, 0.25, 0.24.", "The electrons with a U may settle in several states, and this is the lowest that a search found in this cell.", "The band gap is indirect, from the zone-boundary point k = (0, 0.5, 0) to the zone-boundary point k = (0.5, −0.5, 0). The least direct gap lies at the zone-boundary point k = (0.5, −0.5, 0). Here k is in the reciprocal axes of the conventional cell."]}, "run_times": {"relaxation_and_ground_state": ["The learned potential PET-OMat, first guess at the structure, which DFT may not use (19 atoms): 16 s on 4 vCPUs (AMD EPYC).", "r²SCAN+U single point, 23 runs (spin-polarised): from 7 s (19 atoms, 48 k-points) to 47 s (19 atoms, 210 k-points) on 16 vCPUs, summing to 6.3 min.", "r²SCAN+U single point, 3 runs (19 atoms, light settings): from 15 s (48 k-points) to 34 s (36 k-points, spin-polarised) on 4 vCPUs (Intel Xeon), summing to 81 s.", "r²SCAN+U search for the lowest filling of the orbitals, 2 runs (19 atoms, 18 k-points, spin-polarised, light settings): 31 to 56 s each on 4 vCPUs (Intel Xeon).", "r²SCAN+U relaxation (19 atoms, 48 k-points, spin-polarised, 7 steps): 45 s on 16 vCPUs (AMD EPYC).", "r²SCAN+U single point with band energies, 3 runs (19 atoms, 210 k-points, spin-polarised): from 27 s (bands at 60 k-points) to 99 s (bands at 191 k-points) on 16 vCPUs, summing to 2.9 min.", "Together these used 2.9 vCPU-hours."]}}